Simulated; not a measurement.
{"formula": "LaZr2F11", "space_group": "Ibam", "property": "band gap under pressure", "method": {"name": "r²SCAN, from cells of slightly less and more volume with the shape and atoms relaxed, at 0 K", "program": "dft", "known_error": "In our tests of r²SCAN on nine mostly stiff crystals without moments, the gap's dE/d ln V was on average 1.0 eV from the measured one and its dE/dP 7 meV per GPa, though a soft crystal's error per GPa can be many times that."}, "notes": ["The remaining notes are on the crystal's structure and ground state.", "The gap of a halide in r²SCAN is typically 25 to 35% too narrow, by our tests."], "values": {"gap_slope_with_pressure_meV_per_GPa": 42.6, "gap_slope_with_log_volume_eV": -3.46, "least_direct_gap_slope_with_log_volume_eV": -3.92, "hydrostatic_bulk_modulus_GPa": 81.3}, "structure": {"cell": {"a": 7.811, "b": 10.144, "c": 11.139}, "sites": [["La", "4a", 0, 0, 0.25], ["Zr", "8j", 0.1317, 0.3195, 0], ["F", "4d", 0.5, 0, 0], ["F", "8j", 0.1306, 0.7197, 0], ["F", "16k", 0.1027, 0.1869, 0.1353], ["F", "16k", 0.2371, 0.0772, 0.3725]], "relaxed_in": "r²SCAN", "starting_structure": "a calculated one from the Materials Project"}, "ground_state": {"method": "r²SCAN", "program": "dft", "energy_above_hull_meV_per_atom": 11, "band_gap_eV": 6.72, "magnetic_order": "none"}, "notes_on_the_results": {"notes": ["With 2% less and more volume (steps of 0.02 in ln V), and the shape and atoms relaxed, the pressure changes by +1.67 and −1.58 GPa, which is a bulk modulus of 81.3 GPa. Each 1% of volume changes a by 0.20%, b by 0.16% and c by 0.64%.", "The r²SCAN gap changes by +66 meV when squeezed and by −73 meV when stretched, so dE/d ln V is −3.46 eV and dE/dP is 42.6 meV per GPa.", "The least direct gap changes by +77 meV when squeezed and by −80 meV when stretched, so its dE/d ln V is −3.92 eV and its dE/dP is 48.3 meV per GPa."]}, "run_times": {"this_property": ["r²SCAN relaxation in a fixed cell, 6 runs (28 atoms, 96 k-points): from 15 s (3 steps) to 30 s (5 steps) on 16 vCPUs (AMD EPYC), summing to 2.2 min.", "r²SCAN single point with band energies, 3 runs (28 atoms, 3×3×3 k-mesh): from 11 s to 12 s (both of those: bands at 40 k-points) on 16 vCPUs (AMD EPYC), summing to 34 s.", "Together these used 45 vCPU-minutes."]}}